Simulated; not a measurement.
{"formula": "KNiCl3", "space_group": "P6_3cm", "property": "effective masses", "method": {"name": "r²SCAN+U without spin–orbit coupling or phonons, as the bare bands' conductivity masses, averaged over each edge's carriers at 300 K", "program": "The DFT code and BoltzTraP2 26.3.1"}, "notes": ["A carrier's mass is the harmonic mean over directions.", "The distance to the next band is the least at one k-point, among the states within 0.1 eV of the edge.", "The moments are held in their order, which a real crystal may have lost at 300 K. Another order, even of nearly the same energy, can halve or double a heavy mass.", "Values are capped at 50 mₑ. A heavier mass is only rough, and the interpolation's noise can make it far too light.", "These masses can depend strongly on the U, and with the same U two codes differed by a quarter in one of our tests. Real carriers in such a crystal may hop as small polarons, which are left out.", "The remaining notes are on the crystal's structure and ground state.", "In our tests on five chlorides and bromides, the gap in r²SCAN with a U was up to 1.5 eV too narrow.", "r²SCAN+U can choose the wrong magnetic order, or give one to a crystal that really has none."], "caution": "Some of these results are doubtful; see the notes after them.", "values": {"electron_mass_mₑ": "over 50", "electron_masses_by_direction_mₑ": {"in the ab plane": "over 50", "along c": 42}, "electron_density_of_states_mass_mₑ": 24, "effective_density_of_conduction_states_at_300_K_per_cm3": 3e+21, "conduction_bottom_at": "L", "distance_to_the_next_conduction_band_of_its_spin_eV": 0.0, "hole_mass_mₑ": 8.7, "hole_masses_by_direction_mₑ": {"in the ab plane": 11, "along c": 6.2}, "hole_density_of_states_mass_mₑ": 10, "effective_density_of_valence_states_at_300_K_per_cm3": 8.4e+20, "valence_top_at": "Γ", "distance_to_the_next_valence_band_of_its_spin_eV": 0.0}, "structure": {"cell": {"a": 11.813, "c": 5.988}, "sites": [["K", "6c", 0.3355, 0, 0], ["Ni", "2a", 0, 0, 0.1587], ["Ni", "4b", "1/3", "2/3", 0.3157], ["Cl", "6c", 0.1604, 0, 0.4058], ["Cl", "12d", 0.1737, 0.5056, 0.5677]], "relaxed_in": "r²SCAN+U (U = 2.4 eV on Ni)", "starting_structure": "a measured one from the Crystallography Open Database"}, "ground_state": {"method": "r²SCAN+U", "program": "dft", "energy_above_hull_meV_per_atom": 0, "magnetic_order": "antiferromagnetic"}, "notes_on_the_results": {"notes": ["Electrons, whose edge lies at L: 56 mₑ in the ab plane and 41.6 along c, with a harmonic mean of 50. Their density-of-states mass, with all bands and valleys, is 24.5 mₑ. At the edge's own wavevector, the next band of its spin lies 0.02 eV higher. Among the states within 0.1 eV of the edge, that vertical distance falls to zero.", "Two bands of one spin meet at the valence top, to within 5 meV.", "The remaining notes are on the crystal's structure and ground state.", "In rougher runs, whose k-points may differ, another magnetic order lies only 2.3 meV per Ni above the one that is given, and has a gap in r²SCAN+U that is about 0.3 eV narrower."], "on_the_method": {"known_error": "We have no test on magnets or on bands as narrow as its electrons' and holes', whose masses depend strongly on the functional and the U, and whose real carriers often hop as small polarons."}}, "run_times": {"this_property": ["r²SCAN+U single point with band energies, 8 runs (30 atoms, 112 k-points, spin-polarised): from 75 s (bands at 2 k-points) to 4.6 min (bands at 148 k-points) on 16 vCPUs (AMD EPYC), summing to 28 min.", "BoltzTraP2, band interpolation and Boltzmann transport (30 atoms, 28 bands, 239 irreducible k-points): 7 s on 4 vCPUs (Intel Xeon).", "Together these used 7.5 vCPU-hours."]}}